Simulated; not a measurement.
{"material": "amorphous W₆₂Zr₂₁N₁₇", "family": "amorphous metals", "design": {"base": "W", "second": "Zr", "second_percent": 21, "third": "N", "third_percent": 17, "fourth": null, "fourth_percent": 0}, "nominal_atomic_percent": {"N": 17.0, "W": 62.0, "Zr": 21.0}, "method": "One cell of this glass, which learned potentials quenched from the melt and DFT then relaxed. One cell's values scatter about the glass's. Where there is nitrogen, springs keep its atoms from pairing while a cell is hot, so a real melt might lose that nitrogen as gas. So fast a quench leaves more disorder than a real glass has, and the composition may really crystallise or unmix. VASP then calculated the cells in r²SCAN at one k-point, without spin. A cell counts as relaxed if no force is over 0.15 eV/Å. A learned potential proposes how the ions follow a strain, and directions in which it slides are pinned. That can leave one cell's modulus a fifth too high. The moduli are Voigt's averages, an upper bound. Neighbours are counted within the mean of their solid-angle shells (but within 0.4 Å of the sum of their covalent radii for a pair with N), and their means are over the atoms. The mean bond length averages each kind of bond's median. The formation energy is from the elements' crystals and molecules, whose runs had their own cutoff and k-meshes, with no correction.", "check_against_measurements": {"summary": "Against measurements on amorphous metals, this method's mean error, and its root-mean-square error in a change, were: density 3% high and 9% (31 cases); Young's modulus 9% low and 17% (58 cases, and 2 with no value). Over amorphous materials of all sorts, they were 1% high and 2% for 50 bond lengths, and 1% high and 13% for 53 coordination numbers. No formation energy or thermal conductivity was compared. Magnetisations were compared almost only for alloys rich in Fe, Co and Ni. The spins start parallel, so a dilute alloy can keep a moment here and really be no ferromagnet, as Co₄₅Y₅₅ did, with 0.12 T.", "properties": {"density": {"bar": "missed, with an error in a change of 9%, against a bar of 5.5% and 80% for predicting no change", "least_change_taken_as_resolved": "10%"}, "Young's modulus": {"bar": "missed, with an error in a change of 17% (20% among films), against a bar of 11% and 81% for predicting no change", "least_change_taken_as_resolved": "22%"}}}, "known_limit": "The mean bond length averages each kind of bond's median length, by their numbers. So it isn't a true mean, and can't show a tail of long bonds.", "atoms_in_the_cell": {"N": 18, "W": 65, "Zr": 22}, "density_g_per_cm3": 14.124, "youngs_modulus_gpa": null, "mean_coordination": 11.524, "mean_bond_length_angstrom": 2.852, "formation_energy_ev_per_atom": -0.076, "bulk_modulus_gpa": null, "shear_modulus_gpa": null, "failures": [], "structure_from_the_learned_potential": {"cubic_cell_side_angstrom": 11.87, "positions_angstrom": {"N": [[3.049, 2.727, 6.904], [9.048, 3.94, 8.341], [10.048, 0.19, 7.608], [4.715, 1.493, 10.605], [9.748, 2.674, 6.011], [0.727, 9.771, 6.962], [4.484, 2.006, 2.836], [9.842, 5.533, 4.869], [11.059, 8.269, 5.545], [6.36, 1.858, 7.805], [0.547, 6.177, 1.828], [9.406, 6.88, 7.865], [3.437, 4.897, 2.857], [5.81, 4.834, 5.111], [2.775, 8.778, 3.569], [7.288, 2.794, 4.385], [5.35, 7.942, 5.224], [6.741, 3.199, 11.141]], "W": [[3.986, 9.112, 1.914], [4.816, 5.59, 8.387], [2.791, 1.376, 11.254], [6.467, 9.236, 6.621], [9.795, 0.668, 9.722], [6.362, 0.103, 6.423], [6.205, 2.904, 6.099], [0.388, 5.793, 11.645], [4.066, 10.66, 7.324], [7.582, 11.599, 11.56], [10.167, 6.653, 9.86], [1.141, 3.528, 6.508], [10.363, 2.306, 2.19], [10.507, 11.496, 3.077], [0.322, 11.54, 10.893], [1.995, 6.069, 6.509], [7.986, 4.834, 4.686], [10.74, 3.518, 4.467], [8.34, 6.29, 2.47], [2.879, 6.454, 9.805], [11.603, 9.895, 1.156], [6.524, 9.165, 11.248], [11.092, 8.266, 7.685], [1.988, 8.689, 8.219], [2.267, 10.526, 0.46], [11.6, 10.865, 8.468], [8.045, 3.348, 2.523], [7.889, 7.996, 8.726], [6.609, 1.584, 9.86], [4.021, 7.711, 6.829], [2.782, 2.766, 1.75], [2.567, 3.876, 8.62], [6.106, 10.672, 2.002], [6.154, 1.035, 3.844], [11.665, 2.284, 11.622], [8.109, 0.567, 2.116], [1.706, 11.61, 6.717], [1.055, 1.55, 9.068], [3.829, 0.178, 2.118], [7.906, 10.566, 4.443], [10.092, 0.112, 0.487], [4.984, 8.689, 9.001], [5.601, 6.629, 10.698], [5.993, 7.442, 1.421], [2.585, 10.908, 9.525], [2.024, 4.166, 4.082], [0.523, 1.499, 4.182], [6.833, 8.158, 3.829], [1.404, 8.019, 2.049], [10.557, 7.358, 0.89], [9.688, 4.767, 0.356], [0.626, 5.895, 8.738], [0.445, 4.045, 1.921], [8.604, 2.416, 11.688], [8.191, 7.039, 11.503], [4.759, 11.255, 11.15], [11.374, 1.517, 6.692], [6.779, 4.797, 0.63], [8.91, 1.326, 4.628], [4.024, 4.391, 6.169], [1.836, 3.837, 11.119], [8.771, 10.478, 7.483], [0.856, 0.807, 1.553], [6.853, 10.769, 9.045], [3.612, 8.487, 11.281]], "Zr": [[10.873, 10.646, 5.717], [9.001, 7.671, 5.805], [1.398, 8.569, 5.283], [5.757, 1.855, 0.89], [1.622, 10.774, 3.464], [3.493, 1.628, 5.006], [10.799, 3.623, 9.547], [8.542, 9.43, 1.546], [10.53, 8.732, 3.486], [8.545, 2.037, 7.638], [9.585, 9.612, 10.42], [6.492, 6.323, 6.508], [4.625, 3.8, 10.674], [3.766, 6.827, 4.01], [5.306, 4.006, 3.203], [10.19, 4.993, 6.994], [0.651, 8.532, 10.629], [7.65, 4.667, 9.628], [11.833, 6.123, 4.031], [3.368, 5.85, 0.97], [4.194, 1.466, 8.298], [4.546, 10.139, 4.595]]}}, "structure_relaxed_by_dft": {"cubic_cell_side_angstrom": 11.865, "positions_angstrom": {"N": [[3.185, 2.761, 6.947], [9.14, 3.892, 8.349], [10.071, 0.173, 7.654], [4.697, 1.511, 10.618], [9.809, 2.566, 5.919], [0.77, 9.728, 6.969], [4.512, 2.042, 2.877], [9.862, 5.521, 4.917], [11.077, 8.224, 5.476], [6.415, 1.948, 7.766], [0.64, 6.212, 1.802], [9.427, 6.947, 7.939], [3.372, 4.852, 2.858], [5.83, 4.912, 5.092], [2.795, 8.784, 3.564], [7.248, 2.857, 4.315], [5.342, 7.926, 5.239], [6.724, 3.22, 11.138]], "W": [[3.964, 9.129, 1.851], [4.84, 5.563, 8.395], [2.695, 1.418, 11.148], [6.44, 9.256, 6.597], [9.555, 0.468, 9.766], [6.412, 0.17, 6.431], [6.286, 3.019, 6.071], [0.543, 5.999, 11.552], [4.174, 10.676, 7.374], [7.503, 11.544, 11.593], [10.182, 6.645, 9.898], [1.216, 3.302, 6.571], [10.396, 2.298, 2.219], [10.478, 11.585, 3.159], [0.263, 11.486, 10.841], [1.938, 6.046, 6.465], [7.993, 4.902, 4.668], [10.751, 3.518, 4.42], [8.341, 6.282, 2.423], [2.91, 6.35, 9.858], [11.58, 9.93, 1.185], [6.444, 9.11, 11.274], [11.229, 8.123, 7.613], [2.037, 8.618, 8.203], [2.264, 10.587, 0.458], [11.576, 10.824, 8.438], [8.09, 3.384, 2.499], [7.813, 7.982, 8.787], [6.633, 1.63, 9.836], [3.994, 7.602, 6.829], [2.83, 2.862, 1.852], [2.582, 3.835, 8.679], [6.07, 10.687, 2.02], [6.081, 0.98, 3.846], [11.525, 2.179, 11.536], [8.09, 0.56, 2.162], [1.792, 11.538, 6.723], [0.999, 1.518, 9.05], [3.755, 0.221, 2.142], [7.866, 10.525, 4.471], [10.05, 0.085, 0.496], [4.961, 8.603, 8.965], [5.581, 6.613, 10.7], [5.995, 7.384, 1.491], [2.57, 10.847, 9.523], [1.99, 4.225, 4.17], [0.845, 1.804, 4.051], [6.821, 8.13, 3.848], [1.426, 8.108, 1.944], [10.566, 7.359, 0.912], [9.738, 4.694, 0.438], [0.633, 5.912, 8.703], [0.432, 4.14, 1.807], [8.543, 2.401, 11.797], [8.18, 6.988, 11.546], [4.749, 11.291, 10.937], [11.418, 1.393, 6.413], [6.73, 4.796, 0.621], [8.664, 1.297, 4.652], [4.056, 4.441, 6.178], [1.681, 3.806, 11.194], [8.686, 10.502, 7.458], [0.824, 0.868, 1.513], [6.821, 10.749, 9.063], [3.559, 8.515, 11.247]], "Zr": [[10.841, 10.567, 5.78], [9.026, 7.671, 5.826], [1.398, 8.542, 5.243], [5.671, 1.829, 0.877], [1.592, 10.806, 3.475], [3.563, 1.637, 5.06], [10.834, 3.744, 9.621], [8.499, 9.387, 1.57], [10.501, 8.808, 3.478], [8.643, 1.977, 7.611], [9.54, 9.507, 10.471], [6.531, 6.331, 6.57], [4.559, 3.795, 10.713], [3.808, 6.841, 3.976], [5.331, 4.06, 3.188], [10.219, 5.05, 7.023], [0.648, 8.569, 10.596], [7.68, 4.582, 9.624], [11.742, 6.18, 3.945], [3.357, 5.867, 0.993], [4.234, 1.463, 8.338], [4.511, 10.107, 4.576]]}}, "notes_on_the_results": {"why_null": "Values of youngs_modulus_gpa, bulk_modulus_gpa and shear_modulus_gpa that aren't known to be sound are left out."}, "run_times": ["melt and quench on the learned potential PET-MAD-S 1.6 (with VASP's single points, to correct its pressure), 6 runs (98 to 105 atoms): 6,667 to 9,779 s each on 4 vCPUs (AMD EPYC).", "r²SCAN relaxation in VASP, 6 runs (98 to 105 atoms): 2,649 to 4,562 s each on 16 vCPUs (AMD EPYC, Intel Xeon).", "r²SCAN elastic constants in VASP, 6 runs (98 to 105 atoms): 1,259 to 4,164 s each on 16 vCPUs (AMD EPYC, Intel Xeon)."]}